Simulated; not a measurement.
{"formula": "Ra(OH)At·4H2O", "space_group": "P-1", "property": "relaxed structure and formation energy", "method": {"name": "r²SCAN+rVV10", "program": "our DFT code", "known_error": "On layered crystals in our tests, it missed measured formation enthalpies by 0.08 eV per atom and volumes by 1.9% on average."}, "notes": ["A learned potential took the relaxation's first steps, and DFT finished it. No distortion of lower symmetry was looked for, except any that an order of spins or orbitals brings, so the crystal may be unstable against one.", "The values with spin–orbit coupling rest on a further run, with no atom moved. All the others leave it out. In our tests on six compounds, our DFT code and VASP differed by 0.01 eV per atom on average in the coupling's effect on the formation energy.", "The hull is built from a list of measured and predicted phases of these elements, in the same method. Most of those were relaxed by a learned potential and then loosely by DFT, which in a few left the potential's cell as it was.", "The formation energy leaves out zero-point energy, which matters with so much hydrogen.", "A label such as O1 counts that element's sites, in the structure's order.", "Our list of phases has no other structure of this formula, so none was compared.", "Nearly all the compounds of At and Ra from which the hull is built are copies of like elements' compounds, so a missing competing phase is likelier than usual.", "Spin–orbit coupling, left out unless a result names it, is strong in At. In our r²SCAN tests it raised four astatides' formation energies by 0.2 eV per At atom, lowered KAtF₄'s by as much, and narrowed the astatides' gaps by up to 0.9 eV.", "The gap in r²SCAN+rVV10 is typically 20 to 30% too narrow, by our tests.", "With spin–orbit coupling a gap in r²SCAN+rVV10 is usually too narrow, so it needn't be nearer the real one than the gap without."], "structure": {"cell": {"a": 6.357, "b": 8.214, "c": 8.176, "alpha": 90.89, "beta": 89.87, "gamma": 73.25}, "sites": [["Ra", "2i", 0.175, 0.2206, 0.4637], ["O", "2i", 0.1685, 0.9234, 0.6532], ["O", "2i", 0.1881, 0.5088, 0.665], ["O", "2i", 0.2194, 0.6543, 0.3275], ["O", "2i", 0.4314, 0.8935, 0.3351], ["O", "2i", 0.496, 0.3498, 0.3177], ["H", "2i", 0.1409, 0.9636, 0.7659], ["H", "2i", 0.1563, 0.6651, 0.2182], ["H", "2i", 0.1643, 0.4786, 0.7765], ["H", "2i", 0.3011, 0.8201, 0.6599], ["H", "2i", 0.3153, 0.5604, 0.6729], ["H", "2i", 0.3301, 0.5371, 0.3288], ["H", "2i", 0.3555, 0.8035, 0.3323], ["H", "2i", 0.4741, 0.3306, 0.2025], ["H", "2i", 0.489, 0.8937, 0.2247], ["At", "2i", 0.1674, 0.2142, -0.0027]], "relaxed_in": "r²SCAN+rVV10", "before_relaxation": {"source": "a guess, made by putting other elements into another crystal's structure, with its cell estimated from like compounds, by learned potentials and a fit to DFT's volumes", "space_group": "P-1", "cell": {"a": 6.37, "b": 8.157, "c": 8.242, "alpha": 89.87, "beta": 89.58, "gamma": 73.17}, "sites": [["Ra", "2i", 0.1743, 0.228, 0.4722], ["O", "2i", 0.1482, 0.9277, 0.6494], ["O", "2i", 0.1943, 0.5094, 0.6704], ["O", "2i", 0.219, 0.656, 0.3311], ["O", "2i", 0.4331, 0.9048, 0.3406], ["O", "2i", 0.4957, 0.342, 0.3202], ["H", "2i", 0.1063, 0.9602, 0.7609], ["H", "2i", 0.1533, 0.6715, 0.2235], ["H", "2i", 0.155, 0.491, 0.7815], ["H", "2i", 0.2847, 0.8276, 0.6582], ["H", "2i", 0.3185, 0.5652, 0.6777], ["H", "2i", 0.3289, 0.5385, 0.3307], ["H", "2i", 0.3647, 0.8104, 0.3395], ["H", "2i", 0.4602, 0.3208, 0.2095], ["H", "2i", 0.4832, 0.9128, 0.23], ["At", "2i", 0.164, 0.2081, 0.0028]]}}, "values": {"formation_energy_eV_per_atom": -1.296, "energy_above_hull_meV_per_atom": 0, "band_gap_eV": 3.35, "gap_is_direct": false, "least_direct_gap_eV": 3.36, "density_g_per_cm3": 4.27, "volume_Å3_per_atom": 12.77, "magnetic_order": "none", "formation_energy_with_spin_orbit_eV_per_atom": -1.281, "band_gap_with_spin_orbit_eV": 2.76, "least_direct_gap_with_spin_orbit_eV": 2.76, "dimensions_of_bonding": 2, "is_polar": false, "nearest_neighbours_Å": {"O–H": 0.97, "H–At": 2.69, "Ra–O": 2.83}, "neighbours": {"Ra": "8 O at 2.83 to 2.95 Å and 1 At at 3.81 Å [1 more O at 3.84 Å]", "O1, O2 and O4": "2 H at 0.97 to 1.02 Å (104 to 105° apart) and 2 Ra at 2.88 to 2.93 Å (Ra–O–Ra 102 to 111°)", "O3": "2 H at 0.98 and 1.02 Å (105° apart) and 1 Ra at 2.95 Å", "O5": "1 H at 0.97 Å and 1 Ra at 2.83 Å", "H1, H2, H3, H8 and H9": "1 O at 0.97 to 0.98 Å", "H4, H5, H6 and H7": "1 O at 0.99 to 1.02 Å, facing 1 O at 1.58 to 1.69 Å (O–H···O 176 to 178°)", "At": "1 H at 2.69 Å and 1 Ra at 3.81 Å"}, "lowest_mixture_of_other_formulas": [{"formula": "Ra(OH)2·3H2O", "space_group": "Pnma", "share_of_atoms": 0.438, "formation_energy_eV_per_atom": -1.397, "structure_is_by_analogy": true}, {"formula": "H2O", "space_group": "R-3", "share_of_atoms": 0.281, "formation_energy_eV_per_atom": -1.067, "structure_is_from": "the Materials Project"}, {"formula": "RaAt2·2H2O", "space_group": "C2/c", "share_of_atoms": 0.281, "formation_energy_eV_per_atom": -1.344, "structure_is_by_analogy": true}], "energy_above_that_mixture_meV_per_atom": -6}, "notes_on_the_results": {"notes": ["Through its 8 O, Ra shares edges with 3 Ra. That count leaves out At.", "The strongest bonds, judged by their lengths, form layers, and the shortest contact between those is H–At at 2.69 Å. Between atoms other than H it is O–At at 3.59 Å.", "The formation energy is relative to bcc Ra, O₂ molecules, H₂ molecules and solid At₂ (a calculated form, as the solid has never been made).", "The relaxed crystal is itself among the listed phases, one built by analogy with a form of BaO₅H₉I.", "Astatine and radium have no stable isotopes, so this crystal is radioactive.", "No moments survive from a start with parallel spins.", "The band gap is indirect, from a point near k = (0.24, 0.15, 0.08) to Γ. At their nearest, the two edges' k-points lie 0.25 Å⁻¹ apart. The least direct gap lies at Γ. Here k is in the reciprocal axes of the conventional cell."]}, "run_times": {"relaxation_and_ground_state": ["The learned potential PET-MAD, first guess at the structure, which DFT may not use (32 atoms): 17 s on 4 vCPUs (AMD EPYC).", "Our DFT code, r²SCAN+rVV10 single point, 2 runs (32 atoms): 19 s (24 k-points, spin-polarised) and 53 s (3×3×3 k-mesh) on 16 vCPUs.", "Our DFT code, r²SCAN+rVV10 relaxation, unconverged (32 atoms, 24 k-points, 31 steps): 6.0 min on 16 vCPUs (Intel Xeon).", "Our DFT code, r²SCAN+rVV10 relaxation, 2 runs (32 atoms, 2 steps): 32 s (24 k-points) and 43 s (120 k-points) on 16 vCPUs.", "Our DFT code, r²SCAN+rVV10 single point with band energies, 3 runs (32 atoms, 24 k-points): from 16 s (bands at 15 k-points) to 38 s (bands at 105 k-points) on 16 vCPUs, summing to 76 s.", "Our DFT code, r²SCAN+rVV10+SOC single point with band energies, 2 runs (32 atoms, 3×3×3 k-mesh): 5.2 min (bands at 14 k-points) and 18 min (with a search for the band edges over many further k-points) on 16 vCPUs (Intel Xeon).", "Together these used 8.7 vCPU-hours."]}}